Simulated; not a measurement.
{"formula": "K2Co3(SO4)3(OH)2·2H2O", "space_group": "Cmc2_1", "property": "band gap", "method": {"name": "HSE06, without phonons or spin–orbit coupling", "program": "dft", "known_error": "In our tests on 44 magnetic insulators of 3d metals, HSE06 missed the measured gap, mostly an edge of absorption, by 0.7 eV on average, and was usually too wide."}, "notes": ["The least direct gap is taken within one spin.", "Excitations within a partly filled d shell can absorb light far below this gap.", "Coordinates of k are in the reciprocal axes of the conventional cell.", "The remaining notes are on the crystal's structure and ground state.", "r²SCAN+U can choose the wrong magnetic order, or give one to a crystal that really has none."], "caution": "The crystal's structure or ground state is in some doubt; see the notes after the results.", "structure": {"cell": {"a": 17.808, "b": 7.582, "c": 9.752}, "sites": [["K", "8b", 0.1928, 0.0462, 0], ["Co", "4a", 0, 0.1976, 0.2626], ["Co", "8b", 0.0862, 0.4663, 0.5472], ["H", "4a", 0, 0.2024, 0.5126], ["H", "4a", 0, 0.4718, 0.7623], ["H", "8b", 0.0868, 0.1734, 0.7061], ["H", "8b", 0.1662, 0.2626, 0.7118], ["S", "4a", 0, 0.1822, 0.9419], ["S", "8b", 0.1755, 0.3031, 0.2751], ["O", "4a", 0, 0.0625, 0.0619], ["O", "4a", 0, 0.0782, 0.8125], ["O", "4a", 0, 0.312, 0.4614], ["O", "4a", 0, 0.4528, 0.1826], ["O", "8b", 0.0682, 0.2932, 0.942], ["O", "8b", 0.1168, 0.1628, 0.2684], ["O", "8b", 0.1239, 0.2353, 0.6506], ["O", "8b", 0.1598, 0.4264, 0.3882], ["O", "8b", 0.1778, 0.3985, 0.142], ["O", "8b", 0.2485, 0.2177, 0.2995]], "relaxed_in": "r²SCAN+U (U = 2.3 eV on Co)", "starting_structure": "a measured one from the Crystallography Open Database"}, "values": {"band_gap_eV": 4.79, "gap_type": "between opposite spins", "valence_top_at": "zone-boundary point k = (1, 0, 0)", "conduction_bottom_at": "zone-boundary point k = (0.5, 0.5, 0)", "least_direct_gap_eV": 4.86, "least_direct_gap_at": "Γ", "sizes_of_the_largest_moments_within_atomic_spheres_μB": {"Co": 2.65}}, "ground_state": {"method": "r²SCAN+U", "program": "dft", "energy_above_hull_meV_per_atom": 0, "band_gap_eV": 3.65, "magnetic_order": "ferrimagnetic", "kind_of_order_is_decided_in_this_method": false}, "notes_on_the_results": {"notes": ["The valence top is in the minority spin, and the conduction bottom in the other.", "The remaining notes are on the crystal's structure and ground state.", "The magnetic order is undecided, since the lowest states are too close to rank with confidence."]}, "run_times": {"this_property": ["HSE06 single point with band energies (60 atoms, 12 k-points, bands at 5 k-points, spin-polarised): 2.0 min on 32 vCPUs (AMD EPYC)."]}}